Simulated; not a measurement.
{"formula": "Pd2Si", "space_group": "P-62m", "property": "orbital make-up of the electronic states", "method": {"name": "r²SCAN, with Löwdin's projections of the states", "program": "our DFT code", "known_error": "In our tests on 61 crystals, our DFT code and VASP agreed within 0.05 eV on a centre and 1 point on a share nine times in ten, but another choice of orbitals often changes a share by 10 to 60% of itself, and typically moves a centre by 0.1 eV, or by 0.3 for an early metal's d and 0.7 for a metal's p."}, "notes": ["Our DFT code projects the states on free atoms' orbitals, made orthogonal by Löwdin's method, and our own script averages over energy, so counts and shares are approximate.", "A shell's centre is the mean energy of the middle 80% of its filled states, over all its element's atoms, and its marks are the means around their 10% and 90% points. Its count includes its share of the bonds, so a formally empty shell has one too.", "Energies are from the Fermi level, and states are counted down to −12 eV, or −17 for Si 3p. A shell may have gaps between its marks, so its centre is a mean and needn't be a level. Weight in a distant band can pull a mark far out, and the centre too.", "Densities of states are of both spins, and are converged to about 5%, except beside narrow peaks and in dips. Those at the Fermi level are averaged over about 0.1 eV, so beside a steep edge they take in its tail.", "The rest of the states lies in shells that aren't named, such as most elements' outer s, or in no orbital, as between the atoms. Most metals' empty p shells aren't projected on, so their neighbours' counts and shares take in part of that weight."], "structure": {"cell": {"a": 6.464, "c": 3.509}, "sites": [["Pd", "3f", 0.3937, 0, 0], ["Pd", "3g", 0.7354, 0, 0.5], ["Si", "1a", 0, 0, 0], ["Si", "2d", "1/3", "2/3", 0.5]], "relaxed_in": "r²SCAN", "starting_structure": "a measured one from the Crystallography Open Database"}, "values": {"filled_shells": {"Pd 4d": {"electrons_per_atom": 9.3, "centre_eV": -3.67, "lower_mark_eV": -5.9, "upper_mark_eV": -1.8}, "Si 3p": {"electrons_per_atom": 2.7, "centre_eV": -4.41, "lower_mark_eV": -6.7, "upper_mark_eV": -0.8}}, "states_at_the_fermi_level_per_eV_per_atom": 0.19, "mean_states_per_eV_per_atom_in_ranges_from_the_fermi_level": {"−1.5 to 0 eV": 0.43, "−0.3 to 0 eV": 0.23, "0 to 0.3 eV": 0.17, "0 to 1.5 eV": 0.22}, "shares_at_the_fermi_level_percent": {"Si 3p": 42, "Pd 4d": 38, "the rest": 20}, "states_at_the_fermi_level_per_eV_per_atom_of_its_element": {"Pd 4d": 0.11, "Si 3p": 0.25}}, "ground_state": {"method": "r²SCAN", "program": "our DFT code", "energy_above_hull_meV_per_atom": 0, "magnetic_order": "none"}, "notes_on_the_results": {"notes": ["Within 1.5 eV of the Fermi level the density of states, per eV and atom and averaged over about 0.1 eV, is highest (0.71) at the lower end of that range. Within 1.5 eV of the Fermi level it is lowest (0.10) at +0.40 eV."]}, "run_times": {"this_property": ["Our DFT code, r²SCAN single point with density of states (9 atoms, 490 k-points, 2,736-point k-mesh for the density of states): 28 s on 16 vCPUs (Intel Xeon)."]}}